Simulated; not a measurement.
{"formula": "FeP2", "space_group": "Pnnm", "property": "infrared spectrum", "method": {"name": "r²SCAN, from the harmonic vibrations at Γ and the Born charges", "program": "dft", "known_error": "In our tests of r²SCAN on 200 measured infrared and Raman lines of 41 crystals, half of the frequencies were within 1.6% and nine in ten within 7%, soft ones worst, but no intensity was compared with a measurement."}, "notes": ["By symmetry, the optical modes are 2Ag + 2B1g + B2g + B3g, seen in Raman spectra alone; B1u + 3B2u + 3B3u, seen in infrared spectra alone; and 2Au, seen in neither.", "The lines are at their harmonic, transverse frequencies. Stability away from Γ wasn't calculated. Intensities are areas, averaged over directions and for a mole of the formula as it's written. A relative one has the largest as 100, and is null where symmetry forbids the line. Brackets give the direction of the field that is absorbed. Only the main shares of the kinetic energy are given. A line with no motion named may still stretch bonds."], "structure": {"cell": {"a": 4.928, "b": 5.633, "c": 2.718}, "sites": [["Fe", "2a", 0, 0, 0], ["P", "4g", 0.1713, 0.3692, 0]], "relaxed_in": "r²SCAN", "starting_structure": "a calculated one from the Materials Project"}, "values": {"infrared_active_lines": 7, "strongest_line_cm-1": 319, "its_intensity_km_per_mol": 1527, "total_intensity_km_per_mol": 3381, "highest_polar_longitudinal_frequency_cm-1": 498, "lines": [{"frequency_cm-1": 223, "symmetry": "Au", "relative_intensity": null, "raman_active": false, "kinetic_energy": "P 86%"}, {"frequency_cm-1": 261, "symmetry": "B2u (∥ b)", "relative_intensity": 1, "raman_active": false, "kinetic_energy": "P 55%, Fe 45%"}, {"frequency_cm-1": 269, "symmetry": "B2g", "relative_intensity": null, "raman_active": true, "kinetic_energy": "P 100%"}, {"frequency_cm-1": 275, "symmetry": "Au", "relative_intensity": null, "raman_active": false, "kinetic_energy": "Fe 86%"}, {"frequency_cm-1": 277, "symmetry": "B3g", "relative_intensity": null, "raman_active": true, "kinetic_energy": "P 100%"}, {"frequency_cm-1": 302, "symmetry": "B3u (∥ a)", "relative_intensity": 2, "raman_active": false, "kinetic_energy": "Fe 88%"}, {"frequency_cm-1": 319, "symmetry": "B1u (∥ c)", "relative_intensity": 100, "raman_active": false, "kinetic_energy": "Fe 53%, P 47%", "motion": "stretches Fe–P"}, {"frequency_cm-1": 327, "symmetry": "B2u (∥ b)", "relative_intensity": 19, "raman_active": false, "kinetic_energy": "Fe 58%, P 42%"}, {"frequency_cm-1": 330, "symmetry": "B3u (∥ a)", "relative_intensity": 7, "raman_active": false, "kinetic_energy": "P 79%, Fe 21%"}, {"frequency_cm-1": 412, "symmetry": "Ag", "relative_intensity": null, "raman_active": true, "kinetic_energy": "P 100%", "motion": "stretches Fe–P"}, {"frequency_cm-1": 420, "symmetry": "B3u (∥ a)", "relative_intensity": 60, "raman_active": false, "kinetic_energy": "P 57%, Fe 43%", "motion": "stretches Fe–P"}, {"frequency_cm-1": 432, "symmetry": "B2u (∥ b)", "relative_intensity": 33, "raman_active": false, "kinetic_energy": "P 50%, Fe 50%", "motion": "stretches Fe–P"}, {"frequency_cm-1": 444, "symmetry": "Ag", "relative_intensity": null, "raman_active": true, "kinetic_energy": "P 100%", "motion": "stretches P–P"}, {"frequency_cm-1": 488, "symmetry": "B1g", "relative_intensity": null, "raman_active": true, "kinetic_energy": "P 100%", "motion": "stretches Fe–P"}, {"frequency_cm-1": 497, "symmetry": "B1g", "relative_intensity": null, "raman_active": true, "kinetic_energy": "P 100%", "motion": "stretches P–P"}]}, "ground_state": {"method": "r²SCAN", "program": "dft", "energy_above_hull_meV_per_atom": 0, "magnetic_order": "none"}, "notes_on_the_results": {"notes": ["The Born charges, as means over directions and each element's atoms, are −5.75 for Fe and 2.88 for P.", "The remaining notes are on the crystal's structure and ground state.", "At its size, the gap in r²SCAN is typically 20 to 40% too narrow, by our tests, and can be under half the real one."]}, "run_times": {"this_property": ["r²SCAN DFPT Γ-point phonons, permittivity and Born charges with their ground state (6 atoms, 320 k-points, further k-points of its own for the field's response): 24 s on 16 vCPUs (AMD EPYC)."]}}